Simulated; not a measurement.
{"reaction": "LiCl → Li + Cl", "what": "Loss of Cl from lithium chloride as a radical, in the gas", "about": "Each species is calculated as one uncharged molecule in vacuum, in its lowest form found, whatever its form in a real solid, liquid or vapour. Molecules are chosen to fill series, and some have never been made.", "series": ["Loss of Cl from MCl as a radical, in the gas", "Loss of X from LiX as a radical, in the gas"], "method": {"program": "The DFT code, in Gaussian basis sets, with all electrons and scalar relativity (X2C).", "structures": "Shapes, conformers and spins were searched with the learned potential OrbMol-v2. The lowest few of each spin were then relaxed in PBE0-D3(BJ), which also gave the harmonic vibrations. That used x2c-TZVPPall on C and H, and the energies' basis on other atoms.", "energies": "Single points on those structures, each with a search for lower electronic states, in x2c-TZVPPall (quadruple zeta from K on) with added diffuse functions, and with no counterpoise correction. Open shells are unrestricted, and so is a singlet where that lowers it. Each species has the spin that is lowest in ωB97M-V, which is the main method. ωB97M(2) is a double hybrid.", "CCSD(T)": "On restricted Hartree–Fock orbitals, in x2c-TZVPPall, plus MP2's change on going to x2c-QZVPPall with added diffuse functions. Hf to Hg instead have cc-pwCVTZ-PP and cc-pwCVQZ-PP, with core potentials. The valence is correlated, with any shells just under it, and the rest is frozen. It isn't extrapolated to a complete basis.", "thermal_terms": "An ideal gas at 1 bar, of rigid rotors with PBE0-D3(BJ)'s unscaled harmonic vibrations. The entropy of modes under about 100 cm⁻¹ is damped by Grimme's formula. Only one conformer counts, so entropies and free energies of floppy molecules are rough. All the methods share these terms, and the spin–orbit shift.", "charges_and_bond_orders": "Intrinsic charges and spin populations come from the DFT code's own form of intrinsic atomic orbitals, and bond orders are Wiberg–Mayer indices in similar orbitals.", "spin_orbit_coupling": "Only degenerate radicals' first-order lowering is counted, from their PBE0 orbitals, or for a free atom from the DFT code's built-in PBE atom."}, "check_against_measurements": "This reaction counts as unchecked, as the check had too few cases like it. On 36 measured main-group bond enthalpies (nearly all to H, halogens or alkyls, and none of them to Ga or In), ωB97M-V is off by a mean of 10 kJ/mol (3.1%), and passes the marks that were set beforehand.", "check_of_the_search": "Of 139 random reactions that were searched again, with 2.5 times the effort and other random starts, 0 of 263 species and 2 of 32 saddles came out over 4 kJ/mol lower. The largest fall in a barrier was 41 kJ/mol (13%). The reaction enthalpies moved by a mean of 0.1 kJ/mol (0.04%). That leaves out 1 whose repeat hadn't ended.", "products_less_reactants": {"enthalpy_at_298_K_kJ_per_mol": {"ωB97M-V": 471.3, "PBE0-D3(BJ)": 451.0, "r²SCAN-D4": 461.1, "ωB97M(2)": 458.1, "CCSD(T)": 460.8}, "agreement": "The 5 values agree on its sign. They span 20 kJ/mol, or 4% of ωB97M-V's.", "its_parts_kJ_per_mol": {"ωB97M-V electronic energy": 475.4, "spin–orbit shift": -3.7, "PBE0-D3(BJ) zero-point energy": -3.8, "heating to 298 K": 3.4}, "PBE0-D3(BJ)_entropy_at_298_K_J_per_mol_K": 91, "ωB97M-V_Gibbs_energy_at_1_bar_kJ_per_mol": {"298 K": 444, "500 K": 425, "700 K": 406}, "D3(BJ)_dispersion's_part_of_PBE0's_value_kJ_per_mol": 1.7}, "the_broken_bond_in_PBE0-D3(BJ)": {"ligand": "Cl", "distances_Å": {"Li–Cl": 2.022}, "bond_order": 0.3, "relaxed_force_constant_N_per_m": 141, "ligand's_intrinsic_charge_e": -0.88, "ligand's_Bader_charge_e": -0.92, "electronic_energy_to_part_the_unrelaxed_fragments_kJ_per_mol": 454, "their_relaxation_afterwards_kJ_per_mol": {"the rest": 0, "the ligand": 0}}, "ceilings_on_the_rate": {"method": "A rough ceiling, as no path was searched: the equilibrium constant, times the rate at which the two products would rejoin if every collision of hard spheres 5 Å across did so, and at most kT/h. A barrier to rejoining, a change of spin or the need to line up makes the real rate lower, perhaps by powers of ten. It's the forward rate alone, in the high-pressure limit, so a small molecule at a reactor's pressure can be far slower, and a surface far faster. The rates aren't checked against measurements, and an error of 10 kJ/mol changes one 8-fold at 300 °C. The methods share their entropies, whose error can be tenfold too, and isn't in the spread.", "200 °C": {"log10_of_the_rate_per_s": {"ωB97M-V": -37.0, "PBE0-D3(BJ)": -34.8, "r²SCAN-D4": -35.9, "ωB97M(2)": -35.6, "CCSD(T)": -35.9}, "spread_across_methods_in_powers_of_ten": 2.2, "in_ωB97M-V": {"set_by": "the products' parting", "ΔH_kJ_per_mol": 473, "log10_of_the_prefactor_of_exp(−ΔH/RT)_per_s": 15.2}}, "300 °C": {"log10_of_the_rate_per_s": {"ωB97M-V": -27.9, "PBE0-D3(BJ)": -26.1, "r²SCAN-D4": -27.0, "ωB97M(2)": -26.7, "CCSD(T)": -27.0}, "spread_across_methods_in_powers_of_ten": 1.8, "in_ωB97M-V": {"set_by": "the products' parting", "ΔH_kJ_per_mol": 474, "log10_of_the_prefactor_of_exp(−ΔH/RT)_per_s": 15.2}}, "400 °C": {"log10_of_the_rate_per_s": {"ωB97M-V": -21.6, "PBE0-D3(BJ)": -20.0, "r²SCAN-D4": -20.8, "ωB97M(2)": -20.5, "CCSD(T)": -20.7}, "spread_across_methods_in_powers_of_ten": 1.6, "in_ωB97M-V": {"set_by": "the products' parting", "ΔH_kJ_per_mol": 474, "log10_of_the_prefactor_of_exp(−ΔH/RT)_per_s": 15.2}}}, "species": [{"species": "LiCl", "name": "lithium chloride", "formula": "ClLi", "spin": "singlet", "starts_relaxed": {"by the learned potential": 8, "by DFT, until clearly higher": 1}, "in_PBE0-D3(BJ)": {"bonds_to_the_centre": [{"ligand": "Cl", "count": 1, "distances_Å": {"Li–Cl": 2.022}, "bond_order": 0.3, "relaxed_force_constant_N_per_m": 141, "ligand's_intrinsic_charge_e": -0.88}], "centre's_charge_e": {"intrinsic": 0.88, "Bader": 0.92}, "dipole_moment_D": 7.01, "highest_filled_level_eV": -7.15, "orbital_gap_eV": 5.83, "zero_point_energy_kJ_per_mol": 3.8, "entropy_at_298_K_J_per_mol_K": 213, "strongest_harmonic_infrared_bands_[cm⁻¹,km/mol]": [[643, 127]], "atoms_Å": "Li 0.000 0.000 0.000; Cl -1.262 -1.561 -0.248"}}, {"species": "Li", "name": "lithium atom", "formula": "Li", "spin": "doublet", "⟨S²⟩_in_ωB97M-V": 0.75, "in_PBE0-D3(BJ)": {"centre's_intrinsic_spin_population": 1.0, "dipole_moment_D": 0.0, "highest_filled_level_eV": -3.81, "orbital_gap_eV": 3.04, "zero_point_energy_kJ_per_mol": 0.0, "entropy_at_298_K_J_per_mol_K": 139, "atoms_Å": "Li 0.000 0.000 0.000"}}, {"species": "Cl", "name": "chlorine atom", "formula": "Cl", "smiles": "[Cl]", "spin": "doublet", "⟨S²⟩_in_ωB97M-V": 0.752}], "run_times": ["search over shapes, conformers and spins, with the learned potential OrbMol-v2 (2 atoms): 12 s on 4 vCPUs (AMD EPYC).", "PBE0-D3(BJ) relaxations and vibrations, in the DFT code, 3 runs (1 to 2 atoms): 5 to 8 s each on 4 vCPUs (AMD EPYC, Intel Xeon).", "single points in four functionals, with PBE0's charges and bond orders, in the DFT code, 3 runs (1 to 2 atoms): 7 to 13 s each on 4 vCPUs (AMD EPYC, Intel Xeon).", "CCSD(T) in a triple-zeta basis, and MP2 in a quadruple-zeta one, in the DFT code, 3 runs (1 to 2 atoms): 3 to 5 s each on 4 vCPUs (AMD EPYC).", "PBE0-D3(BJ) single points of the two unrelaxed fragments, in the DFT code (1 atoms): 7 s on 4 vCPUs (AMD EPYC)."]}